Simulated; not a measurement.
{"formula": "Bi2Cu3O8", "space_group": "P2_1/c", "property": "band gap", "method": {"name": "HSE06, without phonons or spin–orbit coupling, but for the values that name the coupling", "program": "dft", "known_error": "In our tests HSE06 closed several narrow gaps, of up to 0.3 eV, and an optical one of 0.75 eV. A zero can also be false where the real crystal has a lower symmetry."}, "notes": ["The calculation keeps the crystal's symmetry, so it could miss a gap that needs orbitals or charges to order, or atoms to pair.", "The remaining notes are on the crystal's structure and ground state.", "r²SCAN binds monovalent Cu in oxides too weakly against divalent Cu and the metal, by about 0.1 eV for each Cu atom in our test against measurement. So it makes Cu₂O unstable against CuO and Cu, though the real one is stable."], "caution": "The crystal's structure or ground state is in some doubt; see the notes after the results.", "values": {"band_gap_eV": 0.0, "band_gap_with_spin_orbit_eV": 0.0}, "structure": {"cell": {"a": 5.571, "b": 11.557, "c": 5.45, "beta": 110.53}, "sites": [["Bi", "4e", 0.2851, 0.0968, 0.5823], ["Cu", "2a", 0, 0, 0], ["Cu", "4e", 0.2373, 0.7393, 0.2613], ["O", "4e", -0.001, 0.2458, 0.5713], ["O", "4e", 0.1247, 0.5437, 0.2467], ["O", "4e", 0.3181, 0.5064, 0.758], ["O", "4e", 0.4744, 0.7499, 0.0924]], "relaxed_in": "r²SCAN", "starting_structure": "a guess, made by putting other elements into another crystal's structure, and relaxing or resizing it with learned potentials"}, "ground_state": {"method": "r²SCAN", "program": "dft", "energy_above_hull_meV_per_atom": 93, "band_gap_eV": 0.0, "band_gap_with_spin_orbit_eV": 0.0, "magnetic_order": "none"}, "notes_on_the_results": {"notes": ["When HSE06 is made self-consistent with spin–orbit coupling, there is still no gap.", "The remaining notes are on the crystal's structure and ground state.", "Learned potentials relaxed some other structures of this formula and put them higher, and DFT didn't calculate them, so one may still be lower.", "By the formula's charges, there are holes on its Cu or its anions, which r²SCAN may spread too far. So the real crystal may have moments or a gap, as most other salts with such holes do in our calculations."]}, "run_times": {"this_property": ["HSE06 single point with band energies (26 atoms, 48 k-points, bands at 9 k-points): 7.7 min on 16 vCPUs (AMD EPYC).", "HSE06 single point (26 atoms, 48 k-points): 6.8 min on 16 vCPUs (AMD EPYC).", "r²SCAN+SOC single point with band energies (26 atoms, 96 k-points, with a search for the band edges over many further k-points): 61 s on 16 vCPUs (AMD EPYC).", "HSE06+SOC single point with band energies (26 atoms, 48 k-points, bands at 1 k-point): 2.0 h on 16 vCPUs (AMD EPYC).", "Together these used 37 vCPU-hours."]}}